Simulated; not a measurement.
{"formula": "BaCo4InO7", "space_group": "P1", "property": "surface energy and band edges", "of": {"face": "(0 0 1)", "terminations": ["BaO3, with Co at 0.64 Å, In at 1.24 Å and O at 2.33 Å beneath it as cut", "3 Co, with 2 O at 0.57 Å and 2 O at 0.76 Å beneath it as cut"]}, "method": {"name": "r²SCAN+U (U = 2.3 eV on Co) on a slab", "program": "dft"}, "notes": ["The cut breaks 8.9 Ba–O (2.94 to 3.25 Å) and 8.9 Co–O (1.86 to 1.95 Å) bonds per nm², for the two new faces together.", "The slab's two sides differ, so its energy and stress are their means, and any pair of numbers is in the order of the terminations.", "With a U, the d or f electrons at a face may have several states, and no other was sought.", "The slab is bare and stoichiometric. A learned potential (PET-OMat) chose its cut.", "The remaining notes are on the crystal's structure and ground state.", "In our tests on oxides, the gap in r²SCAN with a U missed measured ones by 0.5 eV on average, and was about as often too wide as too narrow.", "r²SCAN+U can choose the wrong magnetic order, or give one to a crystal that really has none.", "With a U, an order of the d orbitals can distort a crystal far more than it really does."], "caution": "Some of these results are doubtful; see the notes after them.", "values": {"mean_surface_energy_J_per_m2": null, "ionisation_energy_eV": null, "electron_affinity_eV": null}, "structure": {"cell": {"a": 6.215, "b": 6.236, "c": 10.156, "alpha": 90.29, "beta": 90.16, "gamma": 119.88}, "sites": [["Ba", "1a", 0, 0, 0], ["Ba", "1a", 0.3281, 0.6735, 0.5052], ["Co", "1a", 0.0117, 0.498, 0.8145], ["Co", "1a", 0.3216, 0.1593, 0.3152], ["Co", "1a", 0.4831, 0.9994, 0.8149], ["Co", "1a", 0.5051, 0.5236, 0.8196], ["Co", "1a", 0.6574, 0.3375, 0.5647], ["Co", "1a", 0.6698, 0.3347, 0.0654], ["Co", "1a", 0.8175, 0.6835, 0.3151], ["Co", "1a", 0.8534, 0.1817, 0.3157], ["In", "1a", 0.3238, 0.6789, 0.1246], ["In", "1a", 0.9985, 0.9971, 0.6232], ["O", "1a", 0.0056, 0.4437, 0.0039], ["O", "1a", 0.1391, 0.8365, 0.2319], ["O", "1a", 0.154, 0.8232, 0.7419], ["O", "1a", 0.1833, 0.3711, 0.2665], ["O", "1a", 0.1983, 0.3478, 0.7405], ["O", "1a", 0.3219, 0.1103, 0.5026], ["O", "1a", 0.4469, 0.0005, 0.0033], ["O", "1a", 0.541, 0.5504, 0.0022], ["O", "1a", 0.6609, 0.8676, 0.2483], ["O", "1a", 0.664, 0.3473, 0.7592], ["O", "1a", 0.6709, 0.3354, 0.2595], ["O", "1a", 0.6879, 0.8545, 0.7612], ["O", "1a", 0.7731, 0.6719, 0.5034], ["O", "1a", 0.8685, 0.2032, 0.5024]], "relaxed_in": "r²SCAN+U (U = 2.3 eV on Co)", "starting_structure": "a calculated one from the Materials Project", "slab": {"atoms": 78, "thickness_A": 30.5, "surface_cell": {"a": 6.22, "b": 6.24, "gamma": 119.9}}}, "ground_state": {"method": "r²SCAN+U", "program": "dft", "energy_above_hull_meV_per_atom": 17, "magnetic_order": "ferrimagnetic"}, "notes_on_the_results": {"notes": ["Those differ slightly, which adds to the error of any difference between the runs, and can by itself fail a check.", "As cut, the slab has an electric field inside, from a polar cut or from charge that passes between its sides, and it wasn't relaxed. Another termination of this face needn't have one. Such a field tilts a slab's levels, and makes its energy depend on its thickness. So its figures are unreliable, and none is given as a value.", "The remaining notes are on the crystal's structure and ground state.", "The crystal's relaxation moved far from the starting structure.", "The crystal's relaxation began in space group P6_3mc with 26 atoms in the primitive cell, and didn't keep that symmetry.", "Its opposed Co moments are equal, as in an antiferromagnet, and it counts as ferrimagnetic only because no symmetry relates their sites."], "on_the_method": {"known_error": "None applies, since it gives no value."}}, "run_times": {"this_property": ["The learned potential PET-OMat, first guess at the structure, which DFT may not use (26 atoms): 16 s on 4 vCPUs (AMD EPYC).", "The learned potential PET-OMat, screening and relaxations of candidate slabs, 4 runs: from 87 s (at most 96 atoms, 1 face) to 8.5 min (at most 96 atoms, 12 faces) on 16 vCPUs, summing to 16 min.", "r²SCAN+U single point, with its SCF unconverged, 9 runs (78 atoms, spin-polarised, cell with vacuum): from 59 min (15 k-points) to 3.2 h (25 k-points) on 16 vCPUs (AMD EPYC), summing to 19 h.", "r²SCAN+U single point, out of memory, 5 runs (78 atoms, spin-polarised, cell with vacuum): from 6 s (15 k-points) to 14 s (25 k-points) on 32 vCPUs (AMD EPYC), summing to 45 s.", "r²SCAN+U single point (78 atoms, 25 k-points, spin-polarised, cell with vacuum): 3.3 h on 16 vCPUs (AMD EPYC).", "r²SCAN+U single point, 11 runs (spin-polarised): from 39 s (52 atoms, 6 k-points, cell with vacuum) to 71 min (78 atoms, 54 k-points, cell with vacuum) on 16 vCPUs (AMD EPYC), summing to 2.1 h.", "r²SCAN+U single point, 2 runs (78 atoms, spin-polarised, cell with vacuum): 22 min (54 k-points) and 56 min (81 k-points) on 32 vCPUs.", "r²SCAN+U relaxation in a fixed cell, 3 runs (spin-polarised): from 2.8 min (26 atoms, 105 k-points, 7 steps) to 12 min (52 atoms, 12 k-points, cell with vacuum, 9 steps) on 16 vCPUs (AMD EPYC), summing to 24 min.", "r²SCAN+U single point with band energies, 3 runs (spin-polarised): from 15 s (26 atoms, 24 k-points, bands at 1 k-point) to 3.9 min (78 atoms, 15 k-points, bands at 17 k-points, cell with vacuum) on 16 vCPUs (AMD EPYC), summing to 4.8 min.", "HSE06 single point with band energies (26 atoms, 24 k-points, bands at 4 k-points, spin-polarised): 2.5 min on 16 vCPUs (AMD EPYC).", "HSE06 single point, with its SCF unconverged (52 atoms, 6 k-points, spin-polarised, cell with vacuum): 12 min on 16 vCPUs (AMD EPYC).", "HSE06 single point, unfinished (52 atoms, 6 k-points, spin-polarised, cell with vacuum): 20 h on 16 vCPUs (AMD EPYC).", "r²SCAN+U relaxation in a fixed cell, with its SCF unconverged (52 atoms, 12 k-points, spin-polarised, cell with vacuum): 22 min on 16 vCPUs (AMD EPYC).", "r²SCAN+U relaxation in a fixed cell (52 atoms, 12 k-points, spin-polarised, cell with vacuum, 8 steps): 88 min on 32 vCPUs (AMD EPYC).", "Together these used 813 vCPU-hours.", "These runs were for 7 cuts of its faces together."]}}